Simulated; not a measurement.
{"material": "amorphous Si₀.₆Ti₀.₄O₂ on Si", "family": "amorphous insulators on silicon, germanium and other cubic channels", "design": {"channel": "Si", "host": "Si", "guest": "Ti", "share": 0.4, "nitrogen": 0}, "what": "one periodic stack of amorphous Si₀.₆Ti₀.₄O₂ and Si(001), with two interfaces", "formula": "Ti16O96Si112", "method": "A stack is periodic, with two abrupt interfaces on Si(001), and has no native oxide, interlayer, hydrogen or fixed charge. The insulator has just enough extra anions to take the electrons of the faces' cut bonds. The insulator was melted and quenched between the faces by the learned potential PET-MAD, with every mass set to 25 u, under restraints that keep the channel whole, its back bonds free of anions, the anions apart and the film unpolarised. Then r²SCAN relaxed it for up to about eight steps at one k-point, with the channel's inner planes held, and lined up the two sides by the potentials at their atoms. The insulator's edges are medians over 6 cells of the glass alone, which PET-MAD quenched and r²SCAN relaxed. They are from PBE0 with 1/ε∞ of exact exchange, in one snapshot of PET-MAD's zero-point and 300 K vibrations. The channel's edges are HSE06's at r²SCAN's lattice, with the valence edge raised as spin–orbit coupling raises r²SCAN's. The code is our DFT code, but for the channel's lattice and spin–orbit shift and the glass's ε∞, which are VASP's.", "check_against_measurements": {"summary": "This method failed its check, against internal photoemission from one group on 12 channels and photoemission from seven groups on silicon. Between channels, a change in the insulator's conduction edge over the channel's valence edge was 0.68 eV off (root mean square), where 0.5 was allowed and predicting no change gives 0.70. A change of insulator was 0.69 eV off for electrons, against 0.64, and 0.87 for holes, against 0.92. Without silica, both were about twice as far off as predicting no change. Against internal photoemission, the conduction edges of insulators other than silica lay 0.5 eV too low on silicon, on average, and 0.5 eV too high on germanium. Barriers for holes were 0.7 eV too high on average, and Al₂O₃'s and HfO₂'s on silicon 0.9 to 2.3 eV too high. Nine of the alloy channels weren't compared, SiGe among them. The channel's gap, which the barrier for electrons subtracts, is unchecked, as are the density, the permittivity and the bonds.", "properties": {}}, "caveats": ["The potential feels no long-range field, and it sets where the ions near the interface end up, and so the interface's dipole. Melting eight pairs again in r²SCAN moved their mean barriers by up to 0.7 eV, and the standard errors leave that out.", "A stack has a gap if r²SCAN gives it over 0.3 eV at its one k-point. The others are averaged in, and the mean is unsound if they are the majority.", "By our own rule, a cell is partly crystallised if its cations' strongest Bragg peak is over half a perfect crystal's. Glassy ones have 0.15 to 0.4 of it, and some lie between.", "The hybrid's gaps of these glasses can miss those of real films by about 2 eV either way. Silica's is 9.9 eV against a measured 8.9 (Afanas'ev and Stesmans, 2000)."], "against_photoemission": "This very pair wasn't compared. In the check's Si₀.₆Hf₀.₄O₂ on Si, the insulator's conduction edge over the channel's valence edge is 0.28 eV above one group's measured value, and the barrier for holes is 1.22 eV above one group's measured value. In the check's SiO₂ on Si, the insulator's conduction edge over the channel's valence edge is 0.11 eV below the median of 3 series of measurements (whose values span 0.2 eV), and the barrier for holes is 1.13 eV above the median of 5 series of measurements (whose values span 0.5 eV). This design may miss by another amount.", "this_stack": {"electron_barrier_ev": 1.394, "hole_barrier_ev": 4.555, "r2scan_gap_at_one_k_point_ev": 0.925}, "mean_of_all_stacks": {"electron_barrier_ev": null, "hole_barrier_ev": null, "percent_with_a_gap": 40.0}, "partly_crystallised": false, "strongest_bragg_peak_of_the_cations": 0.21, "mean_atom_of_the_channel_faces": {"bonds_to_insulator_anions": 2.0, "bonds_to_insulator_cations": 0.0, "bonds_along_the_face": 0.0, "share_with_under_four_bonds": 0.0}, "largest_force_left_ev_angstrom": 0.102, "quench_ps": 13.8, "structure_from_learned_potential": {"lattice_angstrom": [[10.88, 0.0, 0.0], [0.0, 10.88, 0.0], [0.0, 0.0, 32.515]], "sites_fractional": [["Si", 0.0256, 0.026, 0.4129], ["Si", 0.2369, 0.2304, 0.4192], ["Si", 0.0346, 0.536, 0.4204], ["Si", 0.236, 0.7494, 0.4159], ["Si", 0.5462, 0.0254, 0.4222], ["Si", 0.7492, 0.2323, 0.4137], ["Si", 0.507, 0.5183, 0.4143], ["Si", 0.7092, 0.7299, 0.4212], ["Si", 0.1308, 0.3811, 0.3791], ["Si", 0.3849, 0.1217, 0.3809], ["Si", 0.1272, 0.8802, 0.3729], ["Si", 0.3731, 0.634, 0.3743], ["Si", 0.6252, 0.3733, 0.3772], ["Si", 0.879, 0.123, 0.3715], ["Si", 0.6277, 0.8786, 0.3762], ["Si", 0.8749, 0.6322, 0.3826], ["Si", 0.0049, 0.2572, 0.3348], ["Si", 0.2585, 0.0037, 0.3349], ["Si", 0.996, 0.7512, 0.3357], ["Si", 0.2515, 0.5015, 0.3346], ["Si", 0.4998, 0.2491, 0.3357], ["Si", 0.7519, 0.9974, 0.333], ["Si", 0.5013, 0.7555, 0.3339], ["Si", 0.7537, 0.5028, 0.3371], ["Si", 0.125, 0.125, 0.2928], ["Si", 0.375, 0.375, 0.2928], ["Si", 0.125, 0.625, 0.2928], ["Si", 0.375, 0.875, 0.2928], ["Si", 0.625, 0.125, 0.2928], ["Si", 0.875, 0.375, 0.2928], ["Si", 0.625, 0.625, 0.2928], ["Si", 0.875, 0.875, 0.2928], ["Si", 0.0, 0.0, 0.251], ["Si", 0.25, 0.25, 0.251], ["Si", 0.0, 0.5, 0.251], ["Si", 0.25, 0.75, 0.251], ["Si", 0.5, 0.0, 0.251], ["Si", 0.75, 0.25, 0.251], ["Si", 0.5, 0.5, 0.251], ["Si", 0.75, 0.75, 0.251], ["Si", 0.125, 0.375, 0.2091], ["Si", 0.375, 0.125, 0.2091], ["Si", 0.125, 0.875, 0.2091], ["Si", 0.375, 0.625, 0.2091], ["Si", 0.625, 0.375, 0.2091], ["Si", 0.875, 0.125, 0.2091], ["Si", 0.625, 0.875, 0.2091], ["Si", 0.875, 0.625, 0.2091], ["Si", 0.0, 0.25, 0.1673], ["Si", 0.25, 0.0, 0.1673], ["Si", 0.0, 0.75, 0.1673], ["Si", 0.25, 0.5, 0.1673], ["Si", 0.5, 0.25, 0.1673], ["Si", 0.75, 0.0, 0.1673], ["Si", 0.5, 0.75, 0.1673], ["Si", 0.75, 0.5, 0.1673], ["Si", 0.125, 0.125, 0.1255], ["Si", 0.375, 0.375, 0.1255], ["Si", 0.125, 0.625, 0.1255], ["Si", 0.375, 0.875, 0.1255], ["Si", 0.625, 0.125, 0.1255], ["Si", 0.875, 0.375, 0.1255], ["Si", 0.625, 0.625, 0.1255], ["Si", 0.875, 0.875, 0.1255], ["Si", 0.9961, 0.0027, 0.0853], ["Si", 0.2509, 0.2499, 0.0815], ["Si", 0.0005, 0.4974, 0.0818], ["Si", 0.2496, 0.7516, 0.0838], ["Si", 0.4983, 0.0035, 0.0819], ["Si", 0.7483, 0.2513, 0.0825], ["Si", 0.496, 0.5049, 0.085], ["Si", 0.7539, 0.7463, 0.085], ["Si", 0.123, 0.373, 0.0382], ["Si", 0.3768, 0.1274, 0.0365], ["Si", 0.1205, 0.8776, 0.045], ["Si", 0.3779, 0.633, 0.0419], ["Si", 0.6186, 0.3808, 0.0435], ["Si", 0.8749, 0.124, 0.0416], ["Si", 0.6298, 0.8723, 0.0451], ["Si", 0.8761, 0.6251, 0.0406], ["Si", 0.0163, 0.221, 0.9976], ["Si", 0.2195, 0.0151, 0.0016], ["Si", 0.9866, 0.7708, 0.0011], ["Si", 0.2719, 0.4897, 0.0019], ["Si", 0.4802, 0.2874, 0.9971], ["Si", 0.7758, 0.9684, 0.0038], ["Si", 0.5239, 0.7416, 0.0006], ["Si", 0.7181, 0.528, 0.0031], ["Ti", 0.2388, 0.5424, 0.697], ["Ti", 0.8933, 0.2891, 0.4999], ["Si", 0.301, 0.1668, 0.7859], ["O", 0.3675, 0.5916, 0.7437], ["Ti", 0.5031, 0.0574, 0.5798], ["O", 0.6618, 0.8919, 0.5365], ["O", 0.3546, 0.552, 0.5722], ["O", 0.6781, 0.6224, 0.8513], ["O", 0.3201, 0.4996, 0.6513], ["O", 0.8009, 0.0459, 0.8888], ["O", 0.9282, 0.2475, 0.8611], ["O", 0.7353, 0.3061, 0.5129], ["O", 0.682, 0.3943, 0.5825], ["Si", 0.2788, 0.2067, 0.624], ["Si", 0.8111, 0.6907, 0.6383], ["Si", 0.4434, 0.7915, 0.8431], ["Ti", 0.3461, 0.461, 0.7894], ["O", 0.5215, 0.9556, 0.4666], ["O", 0.726, 0.5701, 0.6322], ["O", 0.3809, 0.1784, 0.7434], ["Ti", 0.7904, 0.2354, 0.7782], ["O", 0.2798, 0.3965, 0.7324], ["Ti", 0.7446, 0.6494, 0.731], ["O", 0.8662, 0.4682, 0.8783], ["Ti", 0.3912, 0.9264, 0.9286], ["O", 0.7263, 0.8217, 0.9013], ["O", 0.4044, 0.9999, 0.5394], ["O", 0.6184, 0.612, 0.4251], ["Si", 0.7562, 0.4268, 0.6238], ["O", 0.8302, 0.8013, 0.8289], ["O", 0.7238, 0.1698, 0.8252], ["O", 0.6107, 0.1699, 0.562], ["O", 0.728, 0.2755, 0.9014], ["O", 0.8547, 0.2871, 0.4443], ["Si", 0.9376, 0.7634, 0.7965], ["Ti", 0.307, 0.9035, 0.506], ["Ti", 0.4054, 0.7106, 0.5696], ["O", 0.1238, 0.1336, 0.4269], ["O", 0.9604, 0.1385, 0.5115], ["O", 0.5686, 0.7102, 0.5802], ["O", 0.7037, 0.3377, 0.6595], ["O", 0.9757, 0.9666, 0.4558], ["Si", 0.1047, 0.6005, 0.9373], ["O", 0.1335, 0.6157, 0.8891], ["O", 0.4478, 0.6581, 0.8657], ["O", 0.9072, 0.4157, 0.6247], ["O", 0.8512, 0.3797, 0.7986], ["O", 0.6851, 0.2589, 0.7367], ["Ti", 0.8808, 0.3978, 0.93], ["O", 0.4979, 0.4803, 0.815], ["O", 0.3663, 0.8767, 0.8751], ["O", 0.648, 0.133, 0.4327], ["O", 0.8831, 0.8729, 0.9886], ["Si", 0.3637, 0.2884, 0.7108], ["Ti", 0.3575, 0.3956, 0.4956], ["O", 0.9984, 0.4929, 0.4669], ["O", 0.2981, 0.2724, 0.4631], ["O", 0.7082, 0.0044, 0.961], ["O", 0.2519, 0.5624, 0.8185], ["O", 0.9533, 0.6499, 0.6302], ["O", 0.5589, 0.001, 0.9014], ["O", 0.121, 0.1186, 0.9854], ["O", 0.614, 0.7157, 0.7566], ["O", 0.6933, 0.7857, 0.4679], ["Ti", 0.0728, 0.7841, 0.5616], ["O", 0.62, 0.6321, 0.9876], ["O", 0.5837, 0.9386, 0.6092], ["O", 0.4613, 0.7755, 0.5125], ["O", 0.8776, 0.6689, 0.7635], ["O", 0.9104, 0.1366, 0.7611], ["Ti", 0.4509, 0.7349, 0.7492], ["Ti", 0.1189, 0.9854, 0.6469], ["O", 0.4327, 0.4827, 0.4562], ["O", 0.7829, 0.7951, 0.6037], ["O", 0.4937, 0.3536, 0.5271], ["Si", 0.0159, 0.5142, 0.6354], ["O", 0.05, 0.7246, 0.9582], ["O", 0.4948, 0.3495, 0.6995], ["O", 0.4397, 0.8099, 0.6994], ["O", 0.1279, 0.5124, 0.602], ["O", 0.4029, 0.1327, 0.6146], ["O", 0.5086, 0.2446, 0.8714], ["Si", 0.7957, 0.1797, 0.8686], ["O", 0.2095, 0.4696, 0.5091], ["O", 0.3867, 0.7953, 0.7972], ["O", 0.0467, 0.6908, 0.8197], ["O", 0.0393, 0.0118, 0.6958], ["O", 0.2993, 0.3062, 0.8053], ["O", 0.5619, 0.4603, 0.8962], ["O", 0.267, 0.9399, 0.6647], ["Si", 0.9262, 0.3896, 0.8414], ["O", 0.1754, 0.0079, 0.5023], ["O", 0.7611, 0.4584, 0.9614], ["Si", 0.0637, 0.5034, 0.5133], ["O", 0.9935, 0.8858, 0.7754], ["O", 0.9847, 0.3911, 0.5332], ["Si", 0.1207, 0.5806, 0.841], ["O", 0.0395, 0.6355, 0.5347], ["Si", 0.3271, 0.8044, 0.6668], ["O", 0.3711, 0.3859, 0.9874], ["Si", 0.6423, 0.3619, 0.7039], ["O", 0.3466, 0.0891, 0.9129], ["Si", 0.5852, 0.8476, 0.496], ["Si", 0.5473, 0.55, 0.8565], ["O", 0.2851, 0.2456, 0.6717], ["Si", 0.625, 0.3094, 0.5464], ["O", 0.2799, 0.3282, 0.5946], ["Si", 0.6531, 0.8331, 0.5832], ["O", 0.169, 0.1065, 0.7739], ["O", 0.943, 0.2596, 0.9563], ["O", 0.156, 0.125, 0.6179], ["O", 0.7857, 0.7356, 0.6847], ["O", 0.6906, 0.495, 0.7199], ["Ti", 0.4413, 0.095, 0.8691], ["O", 0.2284, 0.7074, 0.6863], ["O", 0.06, 0.4459, 0.8337], ["O", 0.075, 0.8622, 0.6115], ["O", 0.9898, 0.8967, 0.5327], ["O", 0.2402, 0.7956, 0.5453], ["O", 0.2622, 0.9265, 0.9638], ["Ti", 0.0348, 0.0311, 0.7513], ["Si", 0.5821, 0.3169, 0.9067], ["Si", 0.6997, 0.9641, 0.9134], ["O", 0.3606, 0.7642, 0.6199], ["O", 0.0075, 0.4925, 0.9463], ["O", 0.1377, 0.6426, 0.4295], ["Si", 0.7082, 0.7685, 0.8544], ["O", 0.2869, 0.8269, 0.4544], ["O", 0.5447, 0.2703, 0.9522], ["O", 0.5855, 0.8393, 0.8376], ["O", 0.081, 0.4987, 0.6804], ["O", 0.3723, 0.0803, 0.8184], ["Si", 0.2718, 0.4733, 0.6046], ["O", 0.4837, 0.8167, 0.9596], ["O", 0.2307, 0.5623, 0.9603], ["Si", 0.0254, 0.008, 0.5013]]}, "structure_after_r2scan": {"lattice_angstrom": [[10.88, 0.0, 0.0], [0.0, 10.88, 0.0], [0.0, 0.0, 32.515]], "sites_fractional": [["Si", 0.0255, 0.0232, 0.4118], ["Si", 0.235, 0.2266, 0.4186], ["Si", 0.0367, 0.5378, 0.4197], ["Si", 0.2382, 0.7472, 0.4141], ["Si", 0.5442, 0.0218, 0.4218], ["Si", 0.7482, 0.2268, 0.414], ["Si", 0.5075, 0.5155, 0.4145], ["Si", 0.7079, 0.7262, 0.4209], ["Si", 0.1306, 0.3802, 0.3794], ["Si", 0.3844, 0.1198, 0.3809], ["Si", 0.1278, 0.8788, 0.3723], ["Si", 0.3752, 0.6308, 0.3741], ["Si", 0.6259, 0.3712, 0.3781], ["Si", 0.8785, 0.1213, 0.3712], ["Si", 0.6269, 0.8752, 0.3763], ["Si", 0.8748, 0.6312, 0.3827], ["Si", 0.0047, 0.2566, 0.3346], ["Si", 0.2582, 0.0035, 0.3344], ["Si", 0.9955, 0.7501, 0.3352], ["Si", 0.2511, 0.5003, 0.3343], ["Si", 0.5003, 0.2484, 0.3358], ["Si", 0.7506, 0.996, 0.3329], ["Si", 0.5008, 0.7541, 0.3335], ["Si", 0.7527, 0.5018, 0.3371], ["Si", 0.125, 0.125, 0.2928], ["Si", 0.375, 0.375, 0.2928], ["Si", 0.125, 0.625, 0.2928], ["Si", 0.375, 0.875, 0.2928], ["Si", 0.625, 0.125, 0.2928], ["Si", 0.875, 0.375, 0.2928], ["Si", 0.625, 0.625, 0.2928], ["Si", 0.875, 0.875, 0.2928], ["Si", 0.0, 0.0, 0.251], ["Si", 0.25, 0.25, 0.251], ["Si", 0.0, 0.5, 0.251], ["Si", 0.25, 0.75, 0.251], ["Si", 0.5, 0.0, 0.251], ["Si", 0.75, 0.25, 0.251], ["Si", 0.5, 0.5, 0.251], ["Si", 0.75, 0.75, 0.251], ["Si", 0.125, 0.375, 0.2091], ["Si", 0.375, 0.125, 0.2091], ["Si", 0.125, 0.875, 0.2091], ["Si", 0.375, 0.625, 0.2091], ["Si", 0.625, 0.375, 0.2091], ["Si", 0.875, 0.125, 0.2091], ["Si", 0.625, 0.875, 0.2091], ["Si", 0.875, 0.625, 0.2091], ["Si", 0.0, 0.25, 0.1673], ["Si", 0.25, 0.0, 0.1673], ["Si", 0.0, 0.75, 0.1673], ["Si", 0.25, 0.5, 0.1673], ["Si", 0.5, 0.25, 0.1673], ["Si", 0.75, 0.0, 0.1673], ["Si", 0.5, 0.75, 0.1673], ["Si", 0.75, 0.5, 0.1673], ["Si", 0.125, 0.125, 0.1255], ["Si", 0.375, 0.375, 0.1255], ["Si", 0.125, 0.625, 0.1255], ["Si", 0.375, 0.875, 0.1255], ["Si", 0.625, 0.125, 0.1255], ["Si", 0.875, 0.375, 0.1255], ["Si", 0.625, 0.625, 0.1255], ["Si", 0.875, 0.875, 0.1255], ["Si", 0.9953, 0.0028, 0.0852], ["Si", 0.2503, 0.2503, 0.0815], ["Si", 0.0, 0.4978, 0.0821], ["Si", 0.2492, 0.7517, 0.0841], ["Si", 0.4981, 0.0037, 0.0823], ["Si", 0.748, 0.2511, 0.0828], ["Si", 0.4958, 0.5047, 0.085], ["Si", 0.7535, 0.7465, 0.0849], ["Si", 0.1214, 0.3734, 0.0383], ["Si", 0.377, 0.1273, 0.0365], ["Si", 0.1202, 0.8769, 0.0451], ["Si", 0.376, 0.6325, 0.042], ["Si", 0.6182, 0.3797, 0.0436], ["Si", 0.8726, 0.1241, 0.0412], ["Si", 0.6284, 0.8728, 0.0452], ["Si", 0.8761, 0.6247, 0.0404], ["Si", 0.0152, 0.2211, 0.9981], ["Si", 0.2179, 0.0165, 0.0024], ["Si", 0.986, 0.7716, 0.0013], ["Si", 0.2703, 0.4891, 0.0023], ["Si", 0.4781, 0.2881, 0.9978], ["Si", 0.7749, 0.9671, 0.0039], ["Si", 0.5227, 0.7401, 0.0016], ["Si", 0.7163, 0.5279, 0.0037], ["Ti", 0.2345, 0.5367, 0.6969], ["Ti", 0.8857, 0.2702, 0.5015], ["Si", 0.2949, 0.1619, 0.7855], ["O", 0.3621, 0.5888, 0.7443], ["Ti", 0.4949, 0.0483, 0.5822], ["O", 0.659, 0.8862, 0.537], ["O", 0.3505, 0.5455, 0.5726], ["O", 0.674, 0.619, 0.8504], ["O", 0.3179, 0.4941, 0.6517], ["O", 0.7944, 0.0406, 0.8878], ["O", 0.9237, 0.2374, 0.8593], ["O", 0.7263, 0.2879, 0.5139], ["O", 0.6786, 0.3881, 0.5822], ["Si", 0.2693, 0.1995, 0.6252], ["Si", 0.8051, 0.6844, 0.6387], ["Si", 0.4383, 0.7891, 0.843], ["Ti", 0.342, 0.4569, 0.7897], ["O", 0.5173, 0.9539, 0.4673], ["O", 0.7221, 0.5631, 0.6317], ["O", 0.3775, 0.1743, 0.7435], ["Ti", 0.787, 0.2296, 0.7781], ["O", 0.2794, 0.3934, 0.7325], ["Ti", 0.7338, 0.6456, 0.731], ["O", 0.8636, 0.4591, 0.8777], ["Ti", 0.3877, 0.9226, 0.9294], ["O", 0.7201, 0.8174, 0.9013], ["O", 0.402, 0.99, 0.5409], ["O", 0.6177, 0.6083, 0.4279], ["Si", 0.7534, 0.4202, 0.6233], ["O", 0.8248, 0.799, 0.8286], ["O", 0.7162, 0.1672, 0.8247], ["O", 0.6005, 0.1643, 0.5662], ["O", 0.7233, 0.2705, 0.9009], ["O", 0.8528, 0.2766, 0.4465], ["Si", 0.9312, 0.7566, 0.7965], ["Ti", 0.3091, 0.8981, 0.5039], ["Ti", 0.4009, 0.7046, 0.5685], ["O", 0.1218, 0.1306, 0.4276], ["O", 0.9553, 0.1211, 0.5139], ["O", 0.5634, 0.7041, 0.5804], ["O", 0.7019, 0.3325, 0.6596], ["O", 0.9747, 0.9601, 0.4543], ["Si", 0.102, 0.6005, 0.938], ["O", 0.1294, 0.6125, 0.8893], ["O", 0.444, 0.6547, 0.8649], ["O", 0.9044, 0.4099, 0.6244], ["O", 0.8519, 0.3731, 0.7975], ["O", 0.6811, 0.2546, 0.7368], ["Ti", 0.8777, 0.3977, 0.931], ["O", 0.494, 0.4753, 0.815], ["O", 0.3622, 0.873, 0.8755], ["O", 0.6473, 0.1277, 0.4332], ["O", 0.8822, 0.8726, 0.9882], ["Si", 0.3594, 0.2834, 0.7106], ["Ti", 0.3544, 0.3886, 0.4948], ["O", 0.9977, 0.4964, 0.4661], ["O", 0.2968, 0.2641, 0.4632], ["O", 0.7057, 0.0008, 0.9609], ["O", 0.2476, 0.5587, 0.8189], ["O", 0.9482, 0.6434, 0.6342], ["O", 0.5531, 0.9974, 0.9019], ["O", 0.1201, 0.1193, 0.9855], ["O", 0.6046, 0.7131, 0.7567], ["O", 0.694, 0.7869, 0.4674], ["Ti", 0.0759, 0.7735, 0.5592], ["O", 0.6197, 0.6327, 0.9877], ["O", 0.5798, 0.9295, 0.6103], ["O", 0.4617, 0.7691, 0.5117], ["O", 0.8678, 0.6655, 0.763], ["O", 0.9049, 0.1267, 0.761], ["Ti", 0.442, 0.7335, 0.7489], ["Ti", 0.1082, 0.9758, 0.6456], ["O", 0.4306, 0.4775, 0.4561], ["O", 0.779, 0.7872, 0.6036], ["O", 0.4872, 0.3465, 0.5284], ["Si", 0.0121, 0.5082, 0.6365], ["O", 0.0505, 0.7265, 0.9583], ["O", 0.4908, 0.3421, 0.6982], ["O", 0.4314, 0.8066, 0.6985], ["O", 0.1247, 0.5084, 0.6034], ["O", 0.3912, 0.1209, 0.617], ["O", 0.5037, 0.241, 0.8715], ["Si", 0.7895, 0.1749, 0.8681], ["O", 0.2061, 0.4607, 0.5095], ["O", 0.38, 0.7939, 0.7972], ["O", 0.0375, 0.6792, 0.8193], ["O", 0.0286, 0.9999, 0.6949], ["O", 0.2911, 0.3021, 0.8046], ["O", 0.5584, 0.4569, 0.896], ["O", 0.2563, 0.9343, 0.6645], ["Si", 0.9246, 0.3806, 0.8411], ["O", 0.1728, 0.9967, 0.5026], ["O", 0.756, 0.4562, 0.9617], ["Si", 0.0595, 0.4935, 0.5122], ["O", 0.9916, 0.8771, 0.7753], ["O", 0.9798, 0.3793, 0.5308], ["Si", 0.1158, 0.5735, 0.8417], ["O", 0.0363, 0.6227, 0.5365], ["Si", 0.3192, 0.7996, 0.6657], ["O", 0.3692, 0.3859, 0.9871], ["Si", 0.6378, 0.3561, 0.7036], ["O", 0.3414, 0.0872, 0.9123], ["Si", 0.5843, 0.8445, 0.4956], ["Si", 0.5435, 0.5464, 0.8563], ["O", 0.2755, 0.241, 0.6728], ["Si", 0.6178, 0.3001, 0.5474], ["O", 0.2738, 0.3211, 0.5959], ["Si", 0.6488, 0.8263, 0.5832], ["O", 0.1639, 0.1011, 0.7718], ["O", 0.9427, 0.2601, 0.9562], ["O", 0.1451, 0.1196, 0.6189], ["O", 0.7723, 0.7316, 0.6845], ["O", 0.6817, 0.4908, 0.7195], ["Ti", 0.4357, 0.0915, 0.8691], ["O", 0.2222, 0.7009, 0.6852], ["O", 0.0596, 0.4366, 0.8347], ["O", 0.0729, 0.8514, 0.6096], ["O", 0.9864, 0.8792, 0.5301], ["O", 0.2413, 0.7842, 0.5427], ["O", 0.2595, 0.9276, 0.9642], ["Ti", 0.0294, 0.0226, 0.7503], ["Si", 0.578, 0.3132, 0.9068], ["Si", 0.6943, 0.9602, 0.9136], ["O", 0.3538, 0.7617, 0.6187], ["O", 0.0017, 0.4957, 0.9472], ["O", 0.1404, 0.6429, 0.43], ["Si", 0.7029, 0.7653, 0.8542], ["O", 0.2912, 0.8256, 0.4527], ["O", 0.5423, 0.2688, 0.9526], ["O", 0.5805, 0.8366, 0.8372], ["O", 0.078, 0.4883, 0.6811], ["O", 0.3643, 0.0759, 0.8183], ["Si", 0.2682, 0.467, 0.605], ["O", 0.48, 0.8137, 0.9601], ["O", 0.2281, 0.5611, 0.9605], ["Si", 0.0225, 0.9947, 0.5004]]}, "definitions": "The barrier for holes is the channel's valence edge less the insulator's, and that for electrons is the insulator's conduction edge less the channel's. By our own rule, the glass's valence edge passes over one filled level for every 20 anions, which in oxides usually puts it 0.2 to 0.7 eV under the highest, and with nitrogen can put it further. Its conduction edge passes over up to as many empty levels that are spread over fewer than ten atoms.", "notes_on_the_results": {"why_null": "Most of this design's stacks have no gap, so charge can cross their interfaces and pin the line-up. The mean barriers are left null, as are those of each stack with no gap."}, "run_times": ["r²SCAN and HSE06 on the channel's crystal in our DFT code (8 atoms): 26 s on 16 vCPUs (Intel Xeon).", "melt, quench and vibrations of the glass with PET-MAD, 6 runs (111 atoms): 844 to 1,694 s each on 4 vCPUs (AMD EPYC, Intel Xeon).", "r²SCAN relaxation of the glass in our DFT code, 6 runs (111 atoms): 128 to 650 s each on 16 vCPUs (AMD EPYC).", "levels of the glass in our DFT code, once with HSE06 and twice with dielectric-dependent PBE0, 6 runs (111 atoms): 292 to 588 s each on 16 vCPUs (AMD EPYC, Intel Xeon).", "melt and quench of the insulator on the channel with PET-MAD, 10 runs (224 atoms): 912 to 1,207 s each on 16 vCPUs (AMD EPYC, Intel Xeon).", "r²SCAN relaxation of the stack in our DFT code, 10 runs (224 atoms): 100 to 303 s each on 16 vCPUs (AMD EPYC, Intel Xeon)."]}